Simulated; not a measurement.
{"formula": "AlAm3O5", "space_group": "I4/mcm", "property": "electric field gradients and quadrupole couplings", "method": {"name": "r²SCAN", "program": "dft", "known_error": "In our tests on 74 crystals, none a known magnet or with a U, 83 quadrupole couplings lay typically 10% from the measured ones, but small ones can be far off, and in four salts with nearly degenerate d orbitals Fe's Mössbauer splittings were mostly 1.6 to 3 times too large."}, "notes": ["The gradients are for atoms at rest. Vzz is the tensor's principal value of largest size. A coupling is the size of eQVzz/h, for the isotope's tabulated quadrupole moment Q (Stone, IAEA, INDC(NDS)-0833, 2021). A site's number counts its element's sites in the structure's order.", "Spin–orbit coupling is left out, which can move the gradients at and beside Am. In our tests it moved some heavy elements' by next to nothing, and Bi's in Bi₂Se₃ by over half.", "The gradients are those of the magnetic state, whose order, uneven filling of the orbitals or slight distortion can give a site a gradient or an asymmetry that the structure's symmetry forbids. Where it makes a site's atoms differ, the largest is given. An NQR line leaves out the hyperfine field of that order, which would split it.", "The remaining notes are on the crystal's structure and ground state.", "Nearly all the compounds of Am from which the hull is built are copies of like elements' compounds, so a missing competing phase is likelier than usual.", "A partly filled 5f shell has several states in r²SCAN, and a calculation can end in one that is up to 0.1 eV per atom above the lowest, with another gap and another ranking of the magnetic orders. In our tests, r²SCAN's volumes for metals with moments on americium ran from 4 to 15% too large. In our tests against measurement, r²SCAN bound trivalent americium too weakly, by about 0.8 eV for each Am atom, and tetravalent by 0.4. So it can make americium divalent where it really isn't.", "The ground state's moments on americium are the spins alone, without the orbital moments that spin–orbit coupling brings. In trivalent americium, the usual kind, the orbital moment cancels the spin, so americium may really have no moment.", "DFT can miss strong correlation in the 5f bands of americium, so the real states at the Fermi level may be quite different.", "Without a U, r²SCAN can turn an insulating oxide or halide with moments into a metal.", "r²SCAN can give a metal moments that are too large, or that the real one lacks, and can choose the wrong order."], "caution": "Some of these results are doubtful; see the notes after them.", "structure": {"cell": {"a": 6.689, "c": 11.157}, "sites": [["Al", "4b", 0, 0.5, 0.25], ["Am", "4a", 0, 0, 0.25], ["Am", "8h", 0.1776, 0.6776, 0], ["O", "4c", 0, 0, 0], ["O", "16l", 0.1442, 0.6442, 0.3492]], "relaxed_in": "r²SCAN", "starting_structure": "a guess, made by putting other elements into another crystal's structure, with its cell estimated from like compounds, by learned potentials and a fit to DFT's volumes"}, "values": {"sites": {"Al": {"Vzz_1e21_V_per_m2": -1.26, "asymmetry": 0.0, "Vzz_axis": "along c", "isotope": "27Al", "quadrupole_coupling_size_MHz": 4.46, "highest_NQR_line_MHz": 1.34}, "Am1": {"Vzz_1e21_V_per_m2": null}, "Am2": {"Vzz_1e21_V_per_m2": null}, "O1": {"Vzz_1e21_V_per_m2": 0.43, "asymmetry": 0.0, "isotope": "17O", "quadrupole_coupling_size_MHz": 0.267, "highest_NQR_line_MHz": 0.08}, "O2": {"Vzz_1e21_V_per_m2": -1.44, "asymmetry": 0.49, "isotope": "17O", "quadrupole_coupling_size_MHz": 0.892, "highest_NQR_line_MHz": 0.256}}}, "ground_state": {"method": "r²SCAN", "program": "dft", "energy_above_hull_meV_per_atom": 53, "magnetic_order": "ferromagnetic"}, "notes_on_the_results": {"notes": ["In 10²¹ V/m², Vzz comes out as −1.57 (asymmetry 0.00) at Am1 and −9.64 (asymmetry 0.32) at Am2. That isn't given as a value, since the f shell may be partly filled, and this calculation can't be relied on for which of its orbitals are filled.", "By Löwdin's projections, Al's p orbital along the axis of Vzz holds 0.45 electrons, and the two across it 0.43 each on average. These counts move charge from anions to cations, so they compare only between sites with like neighbours, and to about 0.03 electron. In our tests an imbalance of under 0.2 electron followed the gradient poorly.", "At O1 and O2, a coarser mesh of k-points may change the gradient by up to a quarter, or by 0.04 × 10²¹ V/m² where it is small.", "The remaining notes are on the crystal's structure and ground state.", "Spin–orbit coupling takes the ground state's density of states at the Fermi level from 0.64 to 0.83 per eV per atom. So large a change may come from a sharp peak, and is then unreliable."]}, "run_times": {"this_property": ["r²SCAN single point with electric field gradients, 2 runs (18 atoms, spin-polarised): 31 s (432 k-points) and 2.0 min (800 k-points) on 16 vCPUs (Intel Xeon).", "r²SCAN single point (18 atoms, 432 k-points, spin-polarised): 51 s on 16 vCPUs (Intel Xeon).", "Together these used 54 vCPU-minutes."]}}